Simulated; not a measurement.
{"formula": "K2Mn(SO4)2·2H2O", "space_group": "P-1", "property": "effective masses", "method": {"name": "r²SCAN+U without spin–orbit coupling or phonons, as the bare bands' conductivity masses, averaged over each edge's carriers at 300 K", "program": "The DFT code and BoltzTraP2 26.3.1"}, "notes": ["A carrier's mass is the harmonic mean over directions.", "The distance to the next band is the least at one k-point, among the states within 0.1 eV of the edge.", "The moments are held in their order, which a real crystal may have lost at 300 K. Another order, even of nearly the same energy, can halve or double a heavy mass.", "Values are capped at 50 mₑ. A heavier mass is only rough, and the interpolation's noise can make it far too light.", "These masses can depend strongly on the U, and with the same U two codes differed by a quarter in one of our tests. Real carriers in such a crystal may hop as small polarons, which are left out.", "Coordinates of k are in the reciprocal axes of the conventional cell.", "The remaining notes are on the crystal's structure and ground state.", "In our tests on oxides of divalent Mn or Ni, the gap in r²SCAN with a U was mostly too narrow, by up to 1.8 eV.", "r²SCAN+U can choose the wrong magnetic order, or give one to a crystal that really has none."], "caution": "Some of these results are doubtful; see the notes after them.", "structure": {"cell": {"a": 6.543, "b": 7.312, "c": 10.693, "alpha": 72.76, "beta": 74.07, "gamma": 69.93}, "sites": [["K", "2i", 0.2102, 0.249, 0.0994], ["K", "2i", 0.2635, 0.733, 0.43], ["Mn", "2i", 0.2465, 0.0321, 0.7496], ["H", "2i", 0.1616, 0.4315, 0.7173], ["H", "2i", 0.2638, 0.6563, 0.8612], ["H", "2i", 0.3694, 0.6769, 0.7082], ["H", "2i", 0.3659, 0.3355, 0.7923], ["S", "2i", 0.2559, 0.7748, 0.075], ["S", "2i", 0.2679, 0.2274, 0.4138], ["O", "2i", 0.0746, 0.3693, 0.36], ["O", "2i", 0.1113, 0.8752, 0.1846], ["O", "2i", 0.142, 0.6585, 0.0417], ["O", "2i", 0.1903, 0.1068, 0.5468], ["O", "2i", 0.235, 0.7271, 0.7721], ["O", "2i", 0.2931, 0.3187, 0.729], ["O", "2i", 0.3087, 0.9327, 0.9558], ["O", "2i", 0.3929, 0.087, 0.323], ["O", "2i", 0.4165, 0.3324, 0.4255], ["O", "2i", 0.4646, 0.6446, 0.1184]], "relaxed_in": "r²SCAN+U (U = 1.7 eV on Mn)", "starting_structure": "a measured one from the Crystallography Open Database"}, "values": {"electron_mass_mₑ": 0.53, "electron_masses_by_direction_mₑ": {"at 23° from [01−1]": 0.51, "at 22° from [1−1−1]": 0.52, "at 12° from [110]": 0.57}, "electron_density_of_states_mass_mₑ": 0.52, "effective_density_of_conduction_states_at_300_K_per_cm3": 9.5e+18, "conduction_bottom_at": "Γ", "distance_to_the_next_conduction_band_of_its_spin_eV": 0.47, "hole_mass_mₑ": 4.9, "hole_masses_by_direction_mₑ": {"at 3° from b": 1.9, "at 10° from the normal to the bc plane": 12, "normal to the ab plane": "over 50"}, "hole_density_of_states_mass_mₑ": 5.9, "effective_density_of_valence_states_at_300_K_per_cm3": 3.6e+20, "valence_top_at": "zone-boundary point k = (0.5, 0.5, 0)", "distance_to_the_next_valence_band_of_its_spin_eV": 0.1}, "ground_state": {"method": "r²SCAN+U", "program": "dft", "energy_above_hull_meV_per_atom": 0, "magnetic_order": "antiferromagnetic"}, "notes_on_the_results": {"notes": ["Holes, whose edge lies at the zone-boundary point k = (0.5, 0.5, 0): 1.92 mₑ at 3° from b, 11.5 at 10° from the normal to the bc plane and 320 normal to the ab plane, with a harmonic mean of 4.91. Their density-of-states mass, with all bands and valleys, is 5.90 mₑ. At the edge's own wavevector, the next band of its spin lies 0.20 eV lower. Among the states within 0.1 eV of the edge, that vertical distance falls to about 0.10 eV."], "on_the_method": {"known_error": "We have no test on magnets or on bands as narrow as its holes', whose masses depend strongly on the functional and the U, and whose real carriers often hop as small polarons."}}, "run_times": {"this_property": ["r²SCAN+U single point with band energies, 5 runs (38 atoms, 90 k-points, spin-polarised): from 1.9 min (bands at 71 k-points) to 5.2 min (bands at 297 k-points) on 16 vCPUs (AMD EPYC), summing to 18 min.", "BoltzTraP2, band interpolation and Boltzmann transport (38 atoms, 6 bands, 540 irreducible k-points): 6 s on 4 vCPUs (AMD EPYC).", "Together these used 4.7 vCPU-hours."]}}